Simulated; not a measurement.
{"formula": "CsAuTe", "space_group": "Pmma", "property": "refractive index and optical absorption", "method": {"name": "r²SCAN+rVV10 by independent particles, moved to HSE06's gap, without excitons, local fields, phonons or spin–orbit coupling", "program": "dft", "known_error": "In our tests on 54 crystals with direct gaps over 1.2 eV, it missed the refractive index measured below the gap by 3% on average, while Abbe numbers were about a quarter too high, and absorption near the edge was often only half the measured."}, "notes": ["If p, d or f levels of Au and Te form a band edge, spin–orbit coupling mixes them, which can brighten a weak or forbidden transition, though not one that parity forbids, and can shrink the spread between polarisations.", "The onsets share the error of HSE06's gap. In our tests on 150 semiconductors to which it gave 1 to 4 eV, HSE06 missed the measured gap by 0.3 eV on average, and was up to about 1 eV too narrow in ionic ones.", "The remaining notes are on the crystal's structure and ground state.", "The gap in r²SCAN+rVV10 is typically 20 to 30% too narrow, by our tests.", "With spin–orbit coupling a gap in r²SCAN+rVV10 is usually too narrow, so it needn't be nearer the real one than the gap without."], "caution": "Some of these results are doubtful; see the notes after them.", "structure": {"cell": {"a": 6.049, "b": 5.32, "c": 7.251}, "sites": [["Cs", "2e", 0.25, 0, 0.2883], ["Au", "2b", 0, 0.5, 0], ["Te", "2f", 0.25, 0.5, 0.7054]], "relaxed_in": "r²SCAN+rVV10", "starting_structure": "a calculated one from the Materials Project"}, "values": {"refractive_index_at_long_wavelengths": 2.45, "electronic_permittivity": 5.99, "refractive_index_at_589_nm": 2.8, "refractive_index_at_589_nm_by_polarisation": {"along a": 3.23, "along b": 2.16, "along c": 2.92}, "birefringence_at_long_wavelengths": 0.585, "birefringence_at_589_nm": 1.072, "abbe_number": null, "onset_of_direct_absorption_at_1_per_μm_eV": 2.29, "onset_above_band_gap_eV": 0.51, "onset_of_direct_absorption_at_10_per_μm_eV": 2.67, "direct_absorption_at_589_nm_per_μm": 0.076, "efficiency_of_an_ideal_solar_cell_0.5_μm_thick_by_direct_absorption_percent": 13.2}, "ground_state": {"method": "r²SCAN+rVV10", "program": "dft", "energy_above_hull_meV_per_atom": 0, "magnetic_order": "none"}, "notes_on_the_results": {"notes": ["Every transition is moved up by 0.38 eV, which makes the least direct gap 1.78 eV, as in HSE06. That is also its band gap.", "The transition across r²SCAN+rVV10's least direct gap, at Γ, is weak: its Kane energy 2|p|²/m is 0.04 eV, as a mean over polarisations (0.00 along a, 0.12 along b and 0.00 along c). The first transition at that point whose mean Kane energy is 1 eV or more lies 0.56 eV higher.", "Direct absorption that is under 1 per μm, but can still matter in a thick piece, begins at the least direct gap of 1.78 eV.", "Some polarisation reaches 1 per μm at 2.27 eV, and at 3.03 eV all of them do, a spread of 0.75 eV. By axis, it is first reached at 2.27 eV along a, 3.03 eV along b and 2.96 eV along c.", "Up to 9 eV, the mean ε₂, smoothed, has peaks of 9.2 at 3.6 eV and 8.3 at 4.2 eV.", "Light of 589 nm lies above the direct gap, so the index there is the real part of a complex one, which we haven't tested and which can change fast with the wavelength. The mean index rises by 0.3214 from 656 to 486 nm, for an Abbe number of 5.6, which doesn't count, since the crystal absorbs at or near those wavelengths.", "Sunlight (AM1.5G) offers 20.3 mA/cm² above the band gap of 1.78 eV, of which a film 500 nm thick on a mirror, with no reflection at its front, absorbs 9.8. With only the radiative loss of a perfect absorber with that gap, a film's efficiency would be 13.2%.", "Spin–orbit coupling, which is left out, narrows the least direct gap by 0.13 eV, and may move the onsets by as much.", "The remaining notes are on the crystal's structure and ground state.", "The crystal's relaxation moved far from the starting structure.", "Learned potentials relaxed some other structures of this formula and put them higher, and DFT didn't calculate them, so one may still be lower."]}, "run_times": {"this_property": ["HSE06 single point with band energies (6 atoms, 90 k-points, bands at 2 k-points): 21 s on 16 vCPUs (AMD EPYC).", "r²SCAN+rVV10 single point with independent-particle optics, 2 runs (6 atoms, 72 k-points): 21 s (1 k-point for the optics, 12 empty bands) and 2.9 min (40 empty bands) on 4 vCPUs (AMD EPYC).", "Together these used 18 vCPU-minutes."]}}